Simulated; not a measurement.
{"step": "CH3NCH* → CH3N* + CH*", "face": "TiSi(210)", "about": "Part of a network of reactions for the thermal atomic layer deposition of TiSi on itself. The slab was cut from the crystal at rev-vdW-DF2's lattice (a = 6.520, b = 3.632, c = 4.994 Å), and is 8.2 Å thick, with its lowest 56% of atoms held and Si outermost. In rev-vdW-DF2 it had the lowest surface energy of 38 endings of 9 low-index faces that aren't polar, each in its smallest cell, at chemical potentials midway between those of the film's equilibria with its two neighbouring solids. In rev-vdW-DF2's tests of this slab with Cl, CO and an adatom, a finer k-mesh than the energies' moved an energy of adsorption by up to 0.005 eV (0.3%), a wider cell (where the site was the same) by 0.006 eV (0.4%), and more held layers by 0.03 eV (1.6%), where the percentages are of those energies' mean size.", "method": "Plane-wave PAW DFT in our DFT code. rev-vdW-DF2 made the structures and vibrations, from starts that learned potentials proposed, and r²SCAN+rVV10, optB88-vdW and RPBE are single points on those structures. optB88-vdW is close kin to rev-vdW-DF2, so their agreement shows little, and RPBE has no dispersion, so it binds large fragments too weakly. A star marks what is adsorbed. Each fragment is alone in its cell on a clean face, where a film that grows is crowded and rough. Energies are electronic, with no zero-point energy unless they say so. The slab is Ti32Si32, with its lowest 36 atoms held, in a cell of 0.97 nm² by 25 Å, with a dipole correction. Its k-mesh is 2×2 shifted for structures and 3×3 shifted for energies, which are extrapolated from a Gaussian smearing of 0.2 eV. Each energy had a search for lower electronic states. rev-vdW-DF2's also tested for a magnet, and the other methods have spin only where it found one. Wavenumbers are with the slab held still, so by the reduced mass the stretch of a bond to one of its atoms is too low, by up to about half where that atom is much the lighter. Reactants and products are each at their lowest found, and apart, from runs that aren't among those timed here. Atoms count as bonded within 1.22 times the sum of their covalent radii plus 0.1 Å, and hollows of different stacking aren't told apart.", "search": "The learned potential PET-MAD began 18 scans and 40 guesses with the bonds half made, and refined the lowest, which it also tried at 24 other places. Another learned potential climbed from 32 copies of the lowest tops. DFT tried 3 of the lowest paths, and a lower one may exist. Moves between sites and conformers are taken to be faster than the step. One calculator jumped between all these structures, which is the likely cause of any warning on its trajectory's energy.", "known_errors": ["Against 15 barriers of small molecules on Ru, Rh, Ir and NiAl, derived from measurements (three are those of functionals that match molecular beams, one of them RPBE), the mean absolute error was 0.41 eV (46% of the mean size) in rev-vdW-DF2, 0.50 (55%) in r²SCAN+rVV10, 0.35 (39%) in optB88-vdW and 0.16 (18%) in RPBE. On average rev-vdW-DF2 put the 7 from the gas 0.56 eV (77%) too low, the 5 splittings on the surface 0.29 eV (31%) too low and the 3 recombinations 0.28 eV (22%) too high. In rev-vdW-DF2, 29 differences between them of over 0.2 eV (0.87 on average) were 58% off, and 86% had the right sign. So rev-vdW-DF2 missed our pass mark (0.2 eV and 25%, with differences under 50% off and 85% right in sign). RPBE met it. Trends between faces are barely tested. No measured case had a halogen, a precursor or a large ligand, or was on Mo or a silicide.", "A random 162 steps were searched again on PET-MAD alone, about three times as hard and from another seed. In rev-vdW-DF2 its top was over 0.1 eV lower (about 14% of a typical barrier) in 24, and that much higher in 11. Only 10 of the lower ones were converged saddles that lead to the products, and those were at most 0.5 eV lower.", "As a test of the program alone, VASP made r²SCAN+rVV10 single points on the same structures for 1099 steps of smaller fragments without spin. Its barriers differed from our DFT code's by a mean 0.004 eV (0.6% of their mean size), and by at most 0.03."], "outcome": "The top is a saddle that was converged on DFT's forces, with a negative curvature along its mode. DFT relaxations from its two sides gave the structures before and after it. Those could stop at 0.05 eV/Å, so either may be a shelf and no true minimum.", "top_above_the_reactants_eV": {"rev-vdW-DF2": 0.83, "r²SCAN+rVV10": 0.84, "optB88-vdW": 0.86, "RPBE": 0.94, "range": "0.11 eV, 13% of their mean size (0.03 eV without RPBE)"}, "reaction_energy_eV": {"rev-vdW-DF2": -0.82, "r²SCAN+rVV10": -0.94, "optB88-vdW": -0.85, "RPBE": -0.77, "range": "0.17 eV, 20% of their mean size (0.12 eV without RPBE)", "signs": "agree"}, "rates": {"about": "By transition-state theory, at kT/h over the highest in free energy of the top and the two sides, with no tunnelling, diffusion or count of equivalent paths. Where two fragments meet, a constant is per site, and is to be multiplied by both coverages. The adsorbate's atoms vibrate harmonically on a rigid slab, with imaginary modes and those under 50 cm⁻¹ raised to that, which understates the entropy of what is loosely bound.", "°C": [200, 300, 400], "forward": {"rev-vdW-DF2_zero_point_change_to_the_top_eV": -0.09, "rev-vdW-DF2_prefactor_over_the_top_at_300_°C_per_s": "1.5e+13", "log10_rate_constant_per_s": {"rev-vdW-DF2": [5.3, 6.7, 7.8], "r²SCAN+rVV10": [5.2, 6.6, 7.7], "optB88-vdW": [4.9, 6.4, 7.5], "RPBE": [4.0, 5.7, 6.9], "range": [1.3, 1.0, 0.9], "range_without_RPBE": [0.4, 0.3, 0.3]}}, "backward": {"rev-vdW-DF2_zero_point_change_to_the_top_eV": 0.0, "rev-vdW-DF2_prefactor_over_the_top_at_300_°C_per_s": "7.1e+12", "log10_rate_constant_per_s": {"rev-vdW-DF2": [-4.6, -1.6, 0.6], "r²SCAN+rVV10": [-6.1, -2.8, -0.4], "optB88-vdW": [-5.4, -2.2, 0.0], "RPBE": [-5.4, -2.2, 0.1], "range": [1.5, 1.2, 1.0], "range_without_RPBE": [1.5, 1.2, 1.0]}}}, "in_rev-vdW-DF2": {"apart": {"CH3NCH*": "C to 1 Si and 1 Ti; N to 2 Ti", "CH3N*": "N to 1 Si and 2 Ti", "CH*": "C to 1 Si and 2 Ti"}, "along_the_path": {"before": {"eV_against_the_top_on_the_structures_mesh": -0.71, "parting_C1–N3_Å": 1.37, "bonded": "C to 1 Si and 1 Ti; N to 2 Ti"}, "top": {"eV_against_the_top_on_the_structures_mesh": 0.0, "parting_C1–N3_Å": 1.86, "bonded": "C to 1 Si and 2 Ti; N to 1 Si and 2 Ti"}, "after": {"eV_against_the_top_on_the_structures_mesh": -1.13, "parting_C1–N3_Å": 2.75, "bonded": "C to 1 Si and 2 Ti; N to 1 Si and 2 Ti"}}, "at_the_top": {"bonds_to_the_slab_Å": {"C1–Ti(s)": [2.06, 2.15], "C1–Si(s)": [2.09], "N3–Si(s)": [1.81], "N3–Ti(s)": [2.12, 2.28]}, "own_bonds_Å": {"C1–H2": 1.1, "C1–N3": 1.86, "N3–C4": 1.47, "C4–H5": 1.11, "C4–H6": 1.1, "C4–H7": 1.1}, "bader_charge_e": -1.84, "bader_charges_e": {"C1": -0.84, "H2": 0.06, "N3": -1.45, "C4": 0.32, "H5": 0.01, "H6": 0.03, "H7": 0.02}, "work_function_eV": {"clean": 4.59, "with_it": 4.0}, "d_band_centre_of_the_bonded_atoms_when_clean_eV": 1.03, "largest_move_of_a_slab_atom_Å": 0.33, "wavenumbers_cm-1": "508i 110 137 151 252 339 393 442 548 586 977 1048 1090 1104 1393 1420 1433 2892 2954 2989 3006", "structure_Å": "C1 0.00 0.00 0.76; H2 -0.09 -0.33 1.81; N3 1.64 0.88 0.89; C4 2.13 0.79 2.27; H5 3.17 1.16 2.33; H6 2.13 -0.26 2.60; H7 1.51 1.40 2.95; Ti(s) 1.24 -0.65 -0.75; Ti(s) -1.65 0.66 -0.45; Si(s) 0.42 1.91 0.02; Ti(s) 3.12 1.67 -0.40"}}, "run_times": ["a search for a fragment's poses with the learned potential PET-MAD (71 atoms): 355 s on 16 vCPUs (AMD EPYC).", "a search for a step's saddles with the learned potential PET-MAD (71 atoms): 718 s on 16 vCPUs (Intel Xeon).", "rev-vdW-DF2 search for a saddle and its ends in our DFT code, with the learned potential PET-MAD choosing the steps, 2 runs (71 atoms): 272 to 489 s each on 16 vCPUs (AMD EPYC).", "rev-vdW-DF2 relaxation of a slab in our DFT code (64 atoms): 52 s on 16 vCPUs (Intel Xeon).", "rev-vdW-DF2 single point on a slab in our DFT code, with a search for lower electronic states, 3 runs (64 to 71 atoms): 60 to 227 s each on 16 vCPUs (AMD EPYC, Intel Xeon).", "r²SCAN+rVV10 single point on a slab in our DFT code, with a search for lower electronic states, 2 runs (64 to 71 atoms): 197 to 346 s each on 16 vCPUs (Intel Xeon).", "optB88-vdW single point on a slab in our DFT code, with a search for lower electronic states, 2 runs (64 to 71 atoms): 30 to 72 s each on 16 vCPUs (AMD EPYC, Intel Xeon).", "RPBE single point on a slab in our DFT code, with a search for lower electronic states, 2 runs (64 to 71 atoms): 29 to 32 s each on 16 vCPUs (AMD EPYC, Intel Xeon).", "searches for saddles and their ends with a learned potential, and not DFT (71 atoms): 22 s on one shared H100.", "rev-vdW-DF2 force constants of an adsorbate by finite differences in our DFT code, 2 runs (71 atoms): 345 to 669 s each on 16 vCPUs (Intel Xeon)."]}